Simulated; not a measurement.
{"formula": "Mg4CdS5", "space_group": "P3m1", "property": "band gap", "method": {"name": "HSE06, without phonons or spin–orbit coupling, but for the values that name the coupling", "program": "dft", "known_error": "In our tests on 150 semiconductors to which it gave 1 to 4 eV, HSE06 missed the measured gap by 0.3 eV on average, and was up to about 1 eV too narrow in ionic ones."}, "values": {"band_gap_eV": 3.22, "gap_type": "direct", "valence_top_at": "Γ", "conduction_bottom_at": "Γ", "least_direct_gap_eV": 3.22, "band_gap_with_spin_orbit_eV": 3.2}, "structure": {"cell": {"a": 4.055, "c": 32.625}, "sites": [["Mg", "1a", 0, 0, 0], ["Mg", "1a", 0, 0, 0.1967], ["Mg", "1a", 0, 0, 0.3936], ["Mg", "1a", 0, 0, 0.5906], ["Mg", "1a", 0, 0, 0.7954], ["Mg", "1b", "1/3", "2/3", 0.0983], ["Mg", "1b", "1/3", "2/3", 0.2952], ["Mg", "1b", "1/3", "2/3", 0.4921], ["Cd", "1b", "1/3", "2/3", 0.6917], ["Cd", "1b", "1/3", "2/3", 0.8963], ["S", "1a", 0, 0, 0.1215], ["S", "1a", 0, 0, 0.3184], ["S", "1a", 0, 0, 0.5153], ["S", "1a", 0, 0, 0.72], ["S", "1a", 0, 0, 0.9246], ["S", "1b", "1/3", "2/3", 0.023], ["S", "1b", "1/3", "2/3", 0.2199], ["S", "1b", "1/3", "2/3", 0.4169], ["S", "1b", "1/3", "2/3", 0.6135], ["S", "1b", "1/3", "2/3", 0.8181]], "relaxed_in": "r²SCAN", "starting_structure": "a calculated one from the Alexandria database"}, "ground_state": {"method": "r²SCAN", "program": "dft", "energy_above_hull_meV_per_atom": 21, "band_gap_eV": 2.7, "magnetic_order": "none"}, "notes_on_the_results": {"notes": ["The gap with spin–orbit coupling is HSE06's, less the 0.02 eV that the coupling takes from the gap in r²SCAN on this structure."]}, "run_times": {"this_property": ["HSE06 single point with band energies (20 atoms, 36 k-points, bands at 1 k-point): 1.8 min on 16 vCPUs (AMD EPYC).", "r²SCAN+SOC single point with band energies (20 atoms, 36 k-points, with a search for the band edges over many further k-points): 5.0 min on 16 vCPUs (AMD EPYC).", "Together these used 1.8 vCPU-hours.", "Of these, the runs added for a study of the band edges with spin–orbit coupling (methods run: r²SCAN+SOC) used 80 vCPU-minutes.", "A calculation may also rest on runs that weren't added for it."]}}